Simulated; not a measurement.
{"formula": "Pb2EuSbO6", "space_group": "R-3", "property": "band gap", "method": {"name": "HSE06, without phonons or spin–orbit coupling", "program": "dft", "known_error": "We have no test on trivalent europium, whose empty 4f level may set the gap, and in our tests on three chalcogenides of divalent europium, whose gaps start from 4f levels, HSE06 was 1 to 1.5 eV narrower than the measured gap."}, "notes": ["The least direct gap is taken within one spin.", "Spin–orbit coupling, which is left out, splits a partly filled f shell, and may change this gap markedly.", "Coordinates of k are in the reciprocal axes of the conventional cell.", "The remaining notes are on the crystal's structure and ground state.", "r²SCAN puts Eu's filled 4f levels too high, which narrows the gap of a compound of divalent Eu or closes it, and its volume can be 5% too small. It also binds trivalent Eu too weakly, by about 0.6 eV for each Eu atom beyond its usual error, in our test against measurement.", "r²SCAN can choose the wrong magnetic order, or give one to a crystal that really has none."], "caution": "The crystal's structure or ground state is in some doubt; see the notes after the results.", "structure": {"cell": {"a": 6.057, "c": 13.996}, "sites": [["Pb", "6c", 0, 0, 0.2675], ["Eu", "3a", 0, 0, 0], ["Sb", "3b", 0, 0, 0.5], ["O", "18f", 0.0417, 0.4483, 0.2527]], "relaxed_in": "r²SCAN", "starting_structure": "a calculated one, made by putting other elements into a structure from the Materials Project or the Crystallography Open Database and relaxing it with the learned potential PET-OMat"}, "values": {"band_gap_eV": 2.51, "gap_type": "indirect", "valence_top_at": "zone-boundary point k = (0, 0.5, 1)", "conduction_bottom_at": "zone-boundary point k = (0, 0, 1.5)", "least_direct_gap_eV": 2.61, "least_direct_gap_at": "zone-boundary point k = (0, 0, 1.5)", "band_gap_with_spin_orbit_eV": null}, "ground_state": {"method": "r²SCAN", "program": "dft", "energy_above_hull_meV_per_atom": 43, "band_gap_eV": 0.48, "band_gap_with_spin_orbit_eV": 0.48, "magnetic_order": "ferromagnetic"}, "notes_on_the_results": {"notes": ["Both edges belong to the majority spin.", "HSE06 with spin–orbit coupling isn't set up here for magnets. The change that the coupling makes in r²SCAN would leave a gap of 2.51 eV, but what it does to this partly filled shell there needn't hold in HSE06.", "The remaining notes are on the crystal's structure and ground state.", "Another structure of this formula, one built by analogy with a form of Pb₂TmSbO₆, in space group C2/c, lies 6 meV per atom below the crystal.", "Its Eu has a moment of about 6 μB, which marks it as trivalent, or nearly so. The real trivalent ion has no moment in its ground state, since its orbital moment, which is left out here, cancels its spin. r²SCAN also puts its one empty majority-spin 4f level at or just above the Fermi level, which closes any real gap or makes it far too narrow."]}, "run_times": {"this_property": ["HSE06 single point with band energies (10 atoms, 4×4×4 k-mesh, bands at 3 k-points, spin-polarised): 49 s on 16 vCPUs (Intel Xeon)."]}}